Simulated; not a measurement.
{"formula": "ZnIn2Te4", "space_group": "I-4", "property": "the gap, split-off energies, and Rashba and valley splittings of an insulator", "method": {"name": "a study of the band edges with spin–orbit coupling, starting from the crystal as relaxed in r²SCAN+rVV10", "program": "dft", "settings": {"functional": "r2SCAN"}, "run_in": "r²SCAN with spin–orbit coupling", "as_run": ["The DFT code calculated the crystal again in r²SCAN with spin–orbit coupling, self-consistently and with no atom moved."], "in_general": "The DFT code finds the band edges self-consistently with spin–orbit coupling, on the ground state's structure. A Rashba or other linear coefficient is half the slope at which the spins' branches part, from where time reversal joins them. In r²SCAN, split-off energies lie typically 5% under the measurements in Carrier and Wei (arXiv:cond-mat/0403409). One giant Rashba splitting matches Sakano's photoemission (arXiv:1205.3005). The gaps are too narrow. The DFT code gives the levels and spins. Our own scripts take their differences and slopes, and take the crystal field out of a split-off energy by Hopfield's model."}, "notes": ["The DFT code calculated the crystal again in r²SCAN with spin–orbit coupling, self-consistently and with no atom moved."], "values": {"band_gap_with_spin–orbit_coupling_in_r²SCAN_in_eV": 1.13, "split-off_energy_of_the_valence_edge_in_r²SCAN_in_eV": 0.808, "spin_splitting_at_the_valence_edge_in_r²SCAN_in_meV": 0, "linear_coefficient_of_the_valence_edge's_spin_splitting_in_r²SCAN_in_eV_Å": 0.21, "share_of_Rashba's_pattern_in_the_valence_edge's_spins_in_r²SCAN_in_%": 0, "share_of_the_valence_edge's_spins_on_one_axis_in_r²SCAN_in_%": null, "overall_share_of_the_valence_edge's_spins_on_one_axis_in_r²SCAN_in_%": null, "split-off_energy_of_the_conduction_edge_in_r²SCAN_in_eV": null, "spin_splitting_at_the_conduction_edge_in_r²SCAN_in_meV": 0, "linear_coefficient_of_the_conduction_edge's_spin_splitting_in_r²SCAN_in_eV_Å": 0.28, "share_of_Rashba's_pattern_in_the_conduction_edge's_spins_in_r²SCAN_in_%": 0, "share_of_the_conduction_edge's_spins_on_one_axis_in_r²SCAN_in_%": 50, "overall_share_of_the_conduction_edge's_spins_on_one_axis_in_r²SCAN_in_%": 50, "valley_splitting_of_the_valence_edge_in_r²SCAN_in_meV": 0}, "structure": {"cell": {"a": 6.157, "c": 12.335}, "sites": [["Zn", "2a", 0, 0, 0], ["In", "2b", 0, 0, 0.5], ["In", "2c", 0, 0.5, 0.25], ["Te", "8g", 0.2134, 0.2648, 0.8676]], "relaxed_in": "r²SCAN+rVV10", "starting_structure": "a calculated one from the Materials Project"}, "notes_on_the_results": {"notes": ["Band gap with the coupling: 1.13 eV, direct, at Γ, against 1.40 eV without it.", "Without the coupling, the valence edge at Γ has three levels within 78 meV. With it, the second pair of levels there lies 56 meV lower than the first, and the third 839 meV lower. That fits one threefold level which the crystal field has split, with a split-off energy of 808 meV, though the levels' orbitals weren't examined.", "Without the coupling, the conduction edge isn't a threefold level that lies clear of the other bands, so it gets no split-off energy.", "Spins at the valence edge: the band's two branches lie within 1 meV of each other. Near Γ they part by 2αk, with a linear coefficient α of 0.21 eV Å across [0 0 1] and next to nothing along it. The two branches carry next to no spin.", "Spins at the conduction edge: the band's two branches lie within 1 meV of each other. Near Γ they part by 2αk, with a linear coefficient α of 0.28 eV Å across [0 0 1] and next to nothing along it. The spins turn the opposite way to k as k goes round the point, in Dresselhaus's pattern. Their component along any one axis makes up at most 50% of their squared length, with each direction of k weighted by its splitting squared. Rashba's pattern makes up 0% of the spins' squared length, with the same weights."]}, "run_times": {"this_calculation": ["r²SCAN single point, 2 runs (7 atoms): 5 s (36 k-points) and 62 s (200 k-points) on 4 vCPUs.", "r²SCAN single point with band energies, 2 runs (7 atoms, 36 k-points): 14 s (bands at 18 k-points) and 30 s (bands at 62 k-points) on 4 vCPUs.", "r²SCAN+SOC single point with band energies (7 atoms, 36 k-points, with a search for the band edges over many further k-points): 18 s on 16 vCPUs (AMD EPYC).", "Together these used 12 vCPU-minutes."]}}